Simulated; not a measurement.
{"formula": "YWB4", "space_group": "Pbam", "property": "point defect", "of": {"defect": "Al on B's site", "site": ["B", "4h", 0.214, 0.8139, 0.5]}, "method": {"name": "HSE06 supercell at one k-point, with the atoms held where r²SCAN left them after a search in PBEsol, and corrected for its size", "program": "VASP 6.6.1, with our DFT code for the band gap and the permittivities, and pydefect 0.10.1 for the correction", "known_error": "This sort of defect wasn't checked systematically, but donors' levels deeper than 0.1 eV were 0.3 eV from measured ones on average, and anion vacancies' 0.5 eV."}, "notes": ["An electron that might trap itself beside it wasn't sought. Only the nearest neighbours are listed, so longer bonds may be left out.", "The remaining notes are on the crystal's structure and ground state.", "In an intermetallic compound, boride, carbide or silicide of a transition metal, the gap in r²SCAN can be too wide as well as too narrow."], "values": {"host_band_gap_eV": 0.42, "stable_charges": [0], "transition_levels": []}, "structure": {"cell": {"a": 6.03, "b": 11.653, "c": 3.62}, "sites": [["Y", "4g", 0.1272, 0.1494, 0], ["W", "4g", 0.1297, 0.4161, 0], ["B", "4h", 0.024, 0.693, 0.5], ["B", "4h", 0.1136, 0.5472, 0.5], ["B", "4h", 0.1341, 0.9681, 0.5], ["B", "4h", 0.214, 0.8139, 0.5]], "relaxed_in": "r²SCAN", "starting_structure": "a calculated one from the Materials Project"}, "ground_state": {"method": "r²SCAN", "program": "our DFT code", "energy_above_hull_meV_per_atom": 0, "magnetic_order": "none"}, "notes_on_the_results": {"notes": ["Charges from +2 to −2 were calculated, in a supercell of 96 atoms whose images lie 9.4 Å apart. There, at one mean-value k-point, away from Γ, VASP relaxed 15 defect structures with PBEsol, and then, with r²SCAN, the best at each charge that the defect held. A relaxation stops, often at its first step in the second functional, once it is predicted to gain under 4 meV more in the first or 8 meV in the second, and that gain is counted. One that runs out of steps may have up to 50 meV left. The size correction (after Kumagai and Oba) uses a static permittivity of 28 to 33 by axis, from our DFT code's perturbation theory with r²SCAN. That functional gives this crystal a direct gap of only 0.43 eV, so the permittivity is a rough one, from a coarse k-mesh that avoids the points of high symmetry. Of three sites it is on the one that is lowest at a charge of 0, by 0.33 and 1.36 eV in PBEsol. Its other charges were started only there, and on another site its levels may differ. Of the four sites that B has, only three were calculated.", "VASP then ran HSE06 on two of the defect's structures and on the perfect cell, with the atoms held. Those are the states that were stable in r²SCAN or might become so, and the hybrid hasn't tested any other charge. The valence-band top is the perfect cell's highest level, moved by r²SCAN's step from its k-point to the true top, and the gap of 0.4 eV is HSE06's by our DFT code. These values leave out spin–orbit coupling, which hardly changes the ground state's gap.", "The defect is neutral at every Fermi level, with no level found in the gap. No positive state was found to be stable in the gap (though the crossing (+1/0) lies only 0.04 eV inside the valence band). No negative state was found to be stable in the gap.", "Counting from the valence-band top, the study from r²SCAN's energies, in the same gap, has no level in the gap.", "At a charge of 0, it has 3 B at 1.98 to 2.08 Å, where B had 3 B at 1.82 to 1.87 Å."]}, "run_times": {"this_property": ["Our DFT code, r²SCAN single point (24 atoms, 32 k-points): 9 s on 4 vCPUs (AMD EPYC).", "Our DFT code, HSE06 single point with band energies, 3 runs (24 atoms, 64 k-points): from 3.4 min (bands at 6 k-points) to 3.6 min (bands at 8 k-points) on 16 vCPUs (AMD EPYC), summing to 10 min.", "Our DFT code, r²SCAN single point with band energies (24 atoms, 72 k-points, bands at 4 k-points): 16 s on 4 vCPUs (AMD EPYC).", "Our DFT code, r²SCAN DFPT permittivity and Born charges with their ground state (24 atoms, 30 k-points): 2.6 min on 16 vCPUs (AMD EPYC).", "Our DFT code, r²SCAN DFPT Γ-point phonons with their ground state (24 atoms, 30 k-points): 17 min on 16 vCPUs (AMD EPYC).", "pydefect, finite-size charge corrections, 15 runs: 2 to 4 s each on 4 vCPUs, summing to 50 s.", "Its runs, timed or not, include those on the perfect crystal, and the semilocal search for the defect's structures."]}}